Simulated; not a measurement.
{"formula": "SrZrBi2", "space_group": "R-3m", "property": "relaxed structure and formation energy", "method": {"name": "r²SCAN+rVV10", "program": "our DFT code"}, "notes": ["A learned potential took the relaxation's first steps, and DFT finished it. No distortion of lower symmetry was looked for, except any that an order of spins or orbitals brings, so the crystal may be unstable against one.", "The values with spin–orbit coupling rest on a further run, with no atom moved. All the others leave it out. In our tests on six compounds, our DFT code and VASP differed by 0.01 eV per atom on average in the coupling's effect on the formation energy.", "The hull is built from a list of measured and predicted phases of these elements, in the same method. Most of those were relaxed by a learned potential and then loosely by DFT, which in a few left the potential's cell as it was.", "In our tests the cohesive energies of 22 transition metals missed by 0.4 eV per atom on average, and a compound carries its elements' errors in proportion.", "Without spin–orbit coupling, which lowers free atoms of Tl, Pb, Bi and Po, the cohesive energy is too high.", "The states at the Fermi level are averaged over about 0.1 eV.", "Our list of phases has no other structure of this formula, so none was compared."], "values": {"formation_energy_eV_per_atom": -0.767, "energy_above_hull_meV_per_atom": 0, "cohesive_energy_eV_per_atom": 4.02, "band_gap_eV": 0.0, "states_at_fermi_level_per_eV_per_atom": 0.21, "unenhanced_sommerfeld_coefficient_mJ_per_K2_per_mol_of_atoms": 0.49, "density_g_per_cm3": 7.82, "volume_Å3_per_atom": 31.7, "magnetic_order": "none", "formation_energy_with_spin_orbit_eV_per_atom": -0.756, "band_gap_with_spin_orbit_eV": 0.0, "states_at_fermi_level_with_spin_orbit_per_eV_per_atom": 0.25, "dimensions_of_bonding": 3, "is_polar": false, "nearest_neighbours_Å": {"Zr–Bi": 3.02, "Sr–Bi": 3.33}, "neighbours": {"Sr": "6 Bi at 3.33 Å [octahedron, angles 82 to 98°]", "Zr": "6 Bi at 3.02 Å [octahedron]", "Bi": "3 Zr at 3.02 Å and 3 Sr at 3.33 Å"}, "lowest_mixture_of_other_formulas": [{"formula": "ZrBi", "space_group": "Cmcm", "share_of_atoms": 0.5, "formation_energy_eV_per_atom": -0.51, "structure_is_from": "the Materials Project"}, {"formula": "Sr11Bi10", "space_group": "I4/mmm", "share_of_atoms": 0.404, "formation_energy_eV_per_atom": -1.06, "structure_is_from": "the Materials Project"}, {"formula": "Sr2Bi3", "space_group": "Pnna", "share_of_atoms": 0.096, "formation_energy_eV_per_atom": -0.855, "structure_is_from": "the Materials Project"}], "energy_above_that_mixture_meV_per_atom": -2}, "structure": {"cell": {"a": 4.363, "c": 23.074}, "sites": [["Sr", "3a", 0, 0, 0], ["Zr", "3b", 0, 0, 0.5], ["Bi", "6c", 0, 0, 0.2391]], "relaxed_in": "r²SCAN+rVV10", "before_relaxation": {"source": "a calculated one from the Alexandria database", "space_group": "R-3m", "cell": {"a": 4.389, "c": 23.378}, "sites": [["Sr", "3a", 0, 0, 0], ["Zr", "3b", 0, 0, 0.5], ["Bi", "6c", 0, 0, 0.2388]]}}, "notes_on_the_results": {"notes": ["The formation energy is relative to fcc Sr (ferromagnetic in r²SCAN+rVV10, unlike the real metal; the moments lower that metal by about 8 meV per Sr atom), ω-Zr (lower in r²SCAN+rVV10 than its usual form) and rhombohedral Bi.", "No moments survive from a start with parallel spins.", "Its electrons could fill whole bands, but these overlap the next by at least 0.83 eV."], "on_the_method": {"known_error": "On compounds with a large volume per atom in our tests, it missed measured formation enthalpies by 0.06 eV per atom and volumes by 1.7% on average. Its competing phases and elements may have used any of our builds. Put on one zero, their energies agreed within 0.13 meV per atom in nine of ten, but about one magnetic run in fifty ended in another state."}}, "run_times": {"relaxation_and_ground_state": ["The learned potential PET-MAD, first guess at the structure, which DFT may not use (4 atoms): 13 s on 4 vCPUs (Intel Xeon).", "Our DFT code, r²SCAN+rVV10 single point, 3 runs (4 atoms): from 6 s (256 k-points, light settings) to 8 s (256 k-points, spin-polarised, light settings) on 4 vCPUs (AMD EPYC), summing to 21 s.", "Our DFT code, r²SCAN+rVV10 relaxation (4 atoms, 338 k-points, 4 steps): 10 s on 4 vCPUs (AMD EPYC).", "Our DFT code, r²SCAN+rVV10 relaxation (4 atoms, 2,025 k-points, 4 steps): 13 s on 16 vCPUs (AMD EPYC).", "Our DFT code, r²SCAN+rVV10 single point with band energies (4 atoms, 392 k-points, bands at 180 k-points): 14 s on 4 vCPUs (AMD EPYC).", "Our DFT code, r²SCAN+rVV10 single point with density of states (4 atoms, 1,323 k-points): 11 s on 16 vCPUs (AMD EPYC).", "Our DFT code, r²SCAN+rVV10+SOC single point with density of states (4 atoms, 1,323 k-points): 20 s on 16 vCPUs (AMD EPYC).", "Together these used 16 vCPU-minutes."]}}